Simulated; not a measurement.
{"what": "the N 1s XPS line at a defect", "defect": "a vacancy of Ti", "place": "4.2 Å inside the electrode from interface 1", "stack": "monoclinic HfO₂(010) between TiN(001) electrodes", "series": ["XPS lines: A vacancy of Ti, in a stack of monoclinic HfO₂(010) between TiN(001) electrodes, by its depth"], "model": "The clean cell has 288 atoms and an area of 107 Å², with sides of 10.6 and 10.7 Å. It repeats the electrode and the oxide with no vacuum, so it's a shorted capacitor with two interfaces, whose outer planes of metal are 21.5 Å apart. The electrode is 5 atomic planes of rock-salt TiN(001). It's strained by +2.5% and −3.0% in the plane, to fit the oxide, which has r²SCAN's lattice. The oxide has its exact formula, with no further oxygen for the electrode. From interface 1 to 2, its planes of 8 cations have 12, 12, 16, 16, 16, 16, 13 and 11 O atoms before, between and after them. The electrode has drawn O outwards, so that the oxide's outer layers are rebuilt and have O vacancies of their own. The learned potential PET-MAD annealed its faces from 2200 K, with springs that kept the electrode whole and the layers from mixing. r²SCAN took the lowest of 3 such stacks, tried 14 local disturbances on it (none of the last round lowered it by over 0.06 eV), and relaxed its atoms and period. It is one model, and a real interface has many structures. ", "method": "XPS binding energies by ΔSCF in VASP 6.6.1, with plane waves to 420 eV and PAW potentials, in the meta-GGA r²SCAN, the meta-GGA LAK and the GGA PBEsol, each self-consistent. A binding energy is the total energy with one core electron taken from one atom, less the ground state's, with the atoms held. The valence electrons relax about the hole. The hole is spherical and has no spin, and the other core electrons are frozen, so there are no multiplets, spin–orbit splittings, satellites or widths. The structures were relaxed beforehand in our DFT code's r²SCAN. The runs have the one k-point (¼, ¼, 0), 0.2 eV of Gaussian smearing and no spin. The electron goes to the Fermi level, so the cell stays neutral. The hole's periodic images are removed by this study's own model of a Gaussian charge between grounded plates, with the oxide's calculated optical permittivity. The metal's electrons screen the hole, partly on its own atom, whose gain is counted in the bands within about 1 eV of the Fermi level. Holes are made only in the metal and within about 5.5 Å of it, since in so small a cell a further one and its images can pull the oxide's conduction band down to the Fermi level. The defect has the lowest form that a search found near its site, from starts that were built by rule or proposed by learned potentials. It's named as it was built, and its bonds show what it became. Only a few of the added and near atoms have a hole. Most near ones were picked for a bond to an added atom or for the largest change of their potential in our DFT code, so they aren't typical. The Fermi level sets its charge. Its own images are removed by that model too, with the static permittivity and a charge that is fitted to the far atoms' levels. The PAW files are Hf_sv_GW, N, O and Ti_sv. Where mixing didn't settle, a run went on by direct minimisation, and any error from FEXCP is that first try's.", "known_errors": "Against measurements, this study's HSE06 values (r²SCAN's at metals) were off on average by 0.32 eV (28.4%) in 55 shifts of atoms at interfaces or defects (with the right sign in 50 of the 51 of 0.3 eV or more), 0.33 eV (12.1%) in 16 shifts between layers (with the right sign in 16 of the 16 of 0.3 eV or more) and 0.42 eV (42% of a typical shift of 1 eV) in 38 lines counted from another element's or from a metal's Fermi level. Our marks are 25% with nine right signs in ten for each of the first two groups, and 0.5 eV for the third. By those, the first misses. Without GeO₂'s values, whose miss led us to change Ge's PAW file, the first group was 0.29 eV (26.6%) off, and the first misses. 49 more measured values have no calculated one. A measured peak's assignment to a bonding is itself often inferred, and some were measured on another shell, as Ga's and Ge's 3d. As a test of the frozen core, HSE06's shifts between gas molecules were set against all-electron ΔSCF in PySCF: N 1s was, on average over 5 shifts, 0.07 eV (2%) off. The oxide's binding energies include this model's interface dipole, and are probably too high: against 18 measurements, such stacks' barriers for electrons in our DFT code's HSE06 were 0.8 eV off on average (25%) with oxidised interfaces and 1.3 eV (42%) with stoichiometric ones, mostly too low. In r²SCAN, in two stacks on Ru, a 4 × 4 mesh of k-points lowered the metal's line by 0.12 to 0.13 eV, which can be most of a metal atom's shift, and six of the oxide's by up to 0.06 eV (6% of a shift of 1 eV). In four stacks, twice the area moved eight of the oxide's lines by −0.07 to +0.12 eV. It raised most those whose hole draws part of an electron into the oxide, as happens where the barrier is low. ", "notes": ["The electrode has drawn O outwards, so that the oxide's outer layers are rebuilt and have O vacancies of their own. "], "conventions": "A shift is positive where the binding energy is higher, and counts from a layer's mean line in the clean stack: N 1s from that of the electrode. A mean line is that of the layer's regular inner atoms, with their mean initial state and the mean screening of up to three of them. In the oxide they are those 3 to 5.5 Å from the metal, which screens them more than it would a thick film, and so unevenly that this zero is uncertain by a few tenths of an eV. A shift's initial-state part is that of the core's Kohn–Sham level in the ground state, and its final-state part is the rest, which comes from how the hole is screened. Each binding energy is calculated as a difference from the same line in a gas, and put on an absolute scale by the measured N 1s at 405.56 eV in NH₃ (as given in Huang, J. Chem. Theory Comput., 20, 7990, 2024). A shift uses no measured value. Bader charges are our DFT code's, in r²SCAN, without the hole. Atoms keep their numbers in the clean stack. A depth counts from the plane that divides two layers, which an interface's own atoms can lie on either side of. Added atoms follow the last. A change is an atom's binding energy with the defect, less its own in the clean stack. Places in Å count from the defect's centre, with z across the layers.", "mean_lines_of_the_clean_stack": [{"line": "N 1s", "layer": "electrode", "inner_atoms": 12, "of_which_a_hole_counts_in_the_mean": 1, "shift_eV": "the zero", "N 1s binding energy from the Fermi level, eV": {"r²SCAN": 397.03, "LAK": 396.97, "PBEsol": 397.26}, "standard_deviation_of_their_initial_state_shifts_in_PBEsol_eV": 0.03}], "the_same_atoms_in_the_clean_stack": [{"atom": "N74", "place": "2.1 Å into the electrode from the electrode's outer plane at interface 1", "bonds_angstrom": {"Ti104": 2.048, "Ti77": 2.092, "Ti56": 2.095, "Ti85": 2.106, "Ti86": 2.132, "Ti76": 2.133}, "bader_charge": -1.85, "N 1s shift, eV": {"r²SCAN": 0.19, "LAK": 0.18, "PBEsol": 0.18}, "parts_of_PBEsol's_shift_eV": {"initial_state": 0.13, "final_state": 0.05}, "N 1s binding energy from the Fermi level, eV": {"r²SCAN": 397.22, "LAK": 397.15, "PBEsol": 397.44}}, {"atom": "N53", "place": "4.2 Å into the electrode from the electrode's outer plane at interface 2", "bonds_angstrom": {"Ti57": 2.092, "Ti64": 2.097, "Ti65": 2.107, "Ti56": 2.115, "Ti38": 2.119, "Ti86": 2.122}, "bader_charge": -1.83, "N 1s shift, eV": {"r²SCAN": 0.07, "LAK": 0.07, "PBEsol": 0.07}, "parts_of_PBEsol's_shift_eV": {"initial_state": 0.05, "final_state": 0.02}, "N 1s binding energy from the Fermi level, eV": {"r²SCAN": 397.11, "LAK": 397.04, "PBEsol": 397.33}}], "with_the_defect": [{"place": "4.2 Å into the electrode from the electrode's outer plane at interface 1", "atoms_with_a_hole": [{"atom": "N74", "which": "2.2 Å from the defect's centre", "place": "2.0 Å into the electrode from the electrode's outer plane at interface 1", "bonds_angstrom": {"Ti104": 2.007, "Ti77": 2.054, "Ti85": 2.056, "Ti86": 2.094, "Ti76": 2.11}, "bader_charge": -1.7, "N 1s shift, eV": {"r²SCAN": -0.41, "LAK": -0.43, "PBEsol": -0.41}, "parts_of_PBEsol's_shift_eV": {"initial_state": -0.38, "final_state": -0.03}, "N 1s binding energy from the Fermi level, eV": {"r²SCAN": 396.62, "LAK": 396.54, "PBEsol": 396.85}, "change_eV": {"r²SCAN": -0.6, "LAK": -0.61, "PBEsol": -0.59}, "parts_of_PBEsol's_change_eV": {"initial_state": -0.51, "final_state": -0.08}}, {"atom": "N53", "which": "2.2 Å from the defect's centre", "place": "4.2 Å into the electrode from the electrode's outer plane at interface 2", "bonds_angstrom": {"Ti64": 2.045, "Ti57": 2.048, "Ti86": 2.071, "Ti38": 2.083, "Ti65": 2.084}, "bader_charge": -1.69, "N 1s shift, eV": {"r²SCAN": -0.5, "LAK": -0.52, "PBEsol": -0.49}, "parts_of_PBEsol's_shift_eV": {"initial_state": -0.47, "final_state": -0.02}, "N 1s binding energy from the Fermi level, eV": {"r²SCAN": 396.53, "LAK": 396.45, "PBEsol": 396.77}, "change_eV": {"r²SCAN": -0.58, "LAK": -0.59, "PBEsol": -0.56}, "parts_of_PBEsol's_change_eV": {"initial_state": -0.52, "final_state": -0.04}}], "near_atoms_angstrom": {"N52": [2.1, -0.43, 0.01], "N50": [-2.1, 0.45, -0.03], "N53": [-0.31, -2.16, -0.01], "N74": [0.0, -0.01, 2.2], "N49": [0.3, 2.19, -0.01], "N26": [0.0, 0.0, -2.23], "Ti57": [-2.28, -1.61, -0.01], "Ti55": [2.28, 1.61, 0.02], "Ti77": [-2.0, 0.41, 2.02], "Ti37": [2.01, -0.4, -2.07], "Ti38": [-0.3, -2.02, -2.09], "Ti28": [0.31, 2.04, -2.07], "Ti29": [-2.01, 0.41, -2.09], "Ti86": [-0.31, -2.07, 2.06], "Ti85": [2.02, -0.41, 2.1], "Ti76": [0.3, 2.08, 2.07], "Ti64": [1.71, -2.45, 0.0]}, "PBEsol's initial-state changes of the near atoms' lines, with no hole, eV": {"N52 1s": -0.46, "N50 1s": -0.47, "N53 1s": -0.52, "N74 1s": -0.51, "N49 1s": -0.49, "N26 1s": -0.49, "Ti57 2p": 0.03, "Ti55 2p": 0.04, "Ti77 2p": 0.08, "Ti37 2p": 0.02, "Ti38 2p": 0.05, "Ti28 2p": 0.08, "Ti29 2p": 0.03, "Ti86 2p": 0.09, "Ti85 2p": 0.07, "Ti76 2p": 0.06, "Ti64 2p": 0.03}}], "agreement_of_the_functionals_on_the_changes": {"margin": 0.1, "all methods": {"on_each_atom's_sign": {"agree": 2, "disagree": 0}, "on_each_pair's_order": {"agree": 0, "disagree": 0, "too_close_to_tell": 1}}, "LAK against r²SCAN": {"on_each_atom's_sign": {"agree": 2, "disagree": 0}, "on_each_pair's_order": {"agree": 0, "disagree": 0, "too_close_to_tell": 1}, "mean_difference": -0.01, "mean_absolute_difference_as_percent_of_the_mean_size": 1.7, "mean_absolute_difference_in_changes_between_atoms_as_percent_of_their_mean_size": null}, "PBEsol against r²SCAN": {"on_each_atom's_sign": {"agree": 2, "disagree": 0}, "on_each_pair's_order": {"agree": 0, "disagree": 0, "too_close_to_tell": 1}, "mean_difference": 0.015, "mean_absolute_difference_as_percent_of_the_mean_size": 2.5, "mean_absolute_difference_in_changes_between_atoms_as_percent_of_their_mean_size": null}}, "median minutes for one hole on 32 CPUs, with each functional starting from the last one's orbitals": {"PBEsol": 14.8, "r²SCAN": 10.2, "LAK": 14.0}, "run_times": ["single points of the ground state in VASP, in PBEsol, then r²SCAN, then LAK, 2 runs (287 to 288 atoms): 2,530 to 6,211 s each on 32 vCPUs (AMD EPYC).", "single points with a core hole in VASP, in PBEsol, then r²SCAN, then LAK, 5 runs (287 to 288 atoms): 1,578 to 4,016 s each on 32 vCPUs (AMD EPYC, Intel Xeon)."]}